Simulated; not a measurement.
{"formula": "HoPt4In", "space_group": "F-43m", "property": "Bader charges", "method": {"name": "r²SCAN, with Bader's analysis of the density", "program": "our DFT code", "known_error": "In our tests on ten compounds of lanthanides with 4f in the core, our DFT code's charge on the lanthanide was 0.03 to 0.08 e higher than VASP's, and no other element's differed by more."}, "notes": ["A Bader charge is not an oxidation state: in a salt it's usually smaller, and in an alloy it also counts how the atoms share the space.", "Our own script averages the atoms' charges, and gives any maximum of the density on a bond between two like atoms of a non-metal or metalloid to those atoms.", "Electrons between the atoms, as in an electride, count as an atom's unless the density has a maximum there.", "The values leave out spin–orbit coupling.", "The remaining notes are on the crystal's structure and ground state.", "Ho is calculated as trivalent, with its 4f electrons held in the core, so their moment and levels are left out. Its PAW file is pslibrary's, regenerated with an added f projector that was set by agreement with VASP.", "The ground state's values with spin–orbit coupling are our DFT code's without it, plus the changes that VASP finds in r²SCAN, since our DFT code can't add it with our PAW files that hold 4f electrons in the core."], "values": {"mean_charges_e": {"Ho": 1.78, "Pt": -0.62, "In": 0.7}, "mean_basin_volumes_Å3": {"Ho": 14.9, "Pt": 18.9, "In": 17.7}}, "structure": {"cell": {"a": 7.57}, "sites": [["Ho", "4a", 0, 0, 0], ["Pt", "16e", 0.6246, 0.6246, 0.6246], ["In", "4c", 0.25, 0.25, 0.25]], "relaxed_in": "r²SCAN", "starting_structure": "a calculated one from the Materials Project"}, "ground_state": {"method": "r²SCAN", "program": "our DFT code", "energy_above_hull_meV_per_atom": 84, "magnetic_order_without_4f_moments": "none"}, "run_times": {"this_property": ["Our DFT code, r²SCAN single point with Bader charges (6 atoms, 9×9×9 k-mesh): 16 s on 4 vCPUs (AMD EPYC)."]}}